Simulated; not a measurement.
{"material": "amorphous SiO₂/largely crystalline HfO₂ with an oxide layer of Po, at 3.6×10¹⁴ cations/cm²", "family": "thinner and thicker dipole layers between amorphous silica and largely crystalline hafnia", "design": {"dopant": "Po", "codopant": null, "share": 50, "cations": 4}, "added_cations_1e14_per_cm2": {"Po": 3.63}, "method": "Learned potentials made this structure. NEP89 quenched the two films, and PET-MAD relaxed them, and then, with every mass set to 25 u, melted the middle of the stack at 5000 K, held it at 3200 K for 4.5 ps, cooled it to 1400 K in 9 ps and then to 100 K, and relaxed it. r²SCAN at 500 eV (PAW, Γ point, dipole correction) then relaxed it for up to 12 steps, towards 0.12 eV/Å. Atoms tagged 0 stayed where the potentials put them, and those tagged 2 moved as one body. The undoped stacks' and crystalline oxides' values were calculated beforehand in the DFT code, with the same PAW files. A threshold shift is the vacuum step of a blank, which is the same stack with a layer of HfO₂, less this stack's. The blank's layer has as many cations as this one. What HSE06 adds to the blank is taken from a blank with eight. No cell was tested for whether bonds still join the silica to the hafnia.", "check_against_measurements": "At this dose the method failed its check. With La, Al and Y, mean shifts from the blank were 0.165 V off, where predicting no shift gives 0.166, though the three came out in the measured order. From the stack with no layer, which wasn't the check's zero, they were 0.05 V off. The measured values were interpolated or scaled from other doses, and the other elements and quantities are unchecked at this one. No measured shift was compared for Po.", "limits": "There is no silicon channel, gate metal or fixed charge, and the layer was put at the interface by hand. The potentials have no explicit long-range electrostatics. PET-MAD's energies favour large dipoles more than r²SCAN's do, so it probably exaggerates differences between layers. The slab's free faces can set its gap. The melt's height is fixed by an assumed volume for each oxide, which the added thickness mostly repeats.", "note": "This is one small glass. Its step scatters from glass to glass by 0.6 to 1.2 V, depending on the layer, so only the mean of many is a prediction. A state's shares are as the DFT code divides it among the atoms, and another division would give other shares.", "zero_of_the_shifts": "The blank only adds HfO₂ to HfO₂, which should shift nothing, yet its vacuum step lies 0.21 ± 0.05 V from that of the stack with no layer, for an unknown cause. So the zero of these shifts is unsure by about that much, and those from the blank were mostly more negative than the measured ones.", "threshold_shift_of_all_cells_V": {"mean": -0.795, "standard_error": 0.072, "cells": 125, "mean_from_the_stack_with_no_layer": -0.567}, "r2SCAN": {"vacuum_step_hafnia_less_silica_eV": -1.226, "slab_gap_eV": 3.055, "highest_filled_state_shares": {"O": 0.96, "Si": 0.0, "Hf": 0.04, "Po": 0.0}, "lowest_empty_state_shares": {"O": 0.46, "Si": 0.01, "Hf": 0.06, "Po": 0.47}, "threshold_shift_V": 0.004, "largest_force_left_eV_per_angstrom": 0.253, "dopants": {"Po": {"effective_coordination_number": 3.7, "oxygen_bond_angstrom": 2.079, "share_of_its_oxygens_on_Si": 0.41, "share_of_its_oxygens_on_Hf": 0.59}}, "Si_O_Si_bridges": 42, "oxygens_on_one_Si": 12, "O_O_bonds": 0}, "structure_from_the_learned_potentials": {"cell_angstrom": [10.5, 10.5, 28.0], "elements": "O O Si O Si O Si O O O O Si O Si O O Si O O O O O O Si O O O O Si O O O Si Si Si O O Si O O Si O Si O O Si Si O O Si O Si Si O Si Si O O O O O O O O O O O Si O O Si Si Hf O O Hf O Hf Hf O O O O O O Hf O Hf O O O O O Hf Hf O Hf Hf O O Hf Hf O O Hf Hf Hf O O Hf O Hf O O O O O O Hf Hf O O O Hf O Hf O O O O O O O O O O O O Hf O O O Hf Hf O O Po Po Po O O O Po O O O", "tags": "111000110001001010101111110011110111101001001100010100001011100110110101222222112212222211212222122111211211212111222212121211211121111121121121111111111111", "positions_angstrom": [[7.439, 3.2, 10.293], [3.332, 4.981, 10.267], [0.649, 6.754, 11.092], [10.055, 2.446, 8.959], [4.059, 4.326, 6.009], [10.076, 6.903, 7.801], [4.458, 5.808, 11.076], [7.699, 1.344, 12.202], [9.13, 8.247, 5.923], [6.52, 6.773, 7.764], [8.006, 0.011, 5.855], [4.305, 8.734, 10.573], [5.602, 4.932, 5.944], [1.937, 6.441, 5.702], [1.342, 7.313, 9.736], [5.473, 0.71, 6.592], [8.063, 6.316, 14.221], [7.048, 4.171, 7.996], [7.986, 6.791, 12.659], [9.766, 10.467, 7.708], [9.01, 0.377, 10.161], [5.627, 8.313, 9.831], [3.37, 9.508, 9.486], [2.963, 0.574, 9.356], [4.911, 3.237, 9.207], [10.048, 7.88, 11.472], [3.003, 5.303, 5.163], [2.064, 6.485, 7.327], [8.69, 0.169, 11.721], [4.548, 9.677, 11.865], [2.029, 3.256, 9.084], [10.038, 6.209, 17.608], [3.913, 1.186, 6.436], [8.434, 7.823, 11.45], [6.321, 4.013, 9.456], [3.166, 8.424, 16.426], [1.51, 6.272, 12.377], [9.46, 9.825, 6.218], [5.856, 5.4, 10.281], [7.665, 1.368, 8.049], [1.809, 9.397, 5.959], [7.981, 7.565, 9.891], [6.841, 5.403, 6.941], [6.835, 9.361, 7.968], [7.907, 9.275, 11.915], [0.922, 2.35, 9.788], [6.793, 7.977, 8.823], [0.389, 10.054, 5.434], [3.007, 0.001, 5.726], [3.749, 0.586, 12.09], [3.948, 2.685, 5.717], [3.458, 3.969, 9.004], [1.074, 7.456, 8.162], [0.328, 6.162, 5.396], [9.141, 1.09, 8.724], [9.542, 6.713, 6.274], [2.207, 0.154, 12.348], [3.537, 4.511, 7.49], [3.759, 1.304, 10.612], [4.564, 5.594, 12.699], [10.309, 5.328, 10.821], [3.166, 1.264, 7.881], [1.465, 8.93, 7.522], [0.759, 2.697, 11.355], [3.819, 7.298, 11.092], [2.218, 7.992, 5.197], [10.035, 0.16, 12.604], [7.554, 2.913, 11.88], [8.254, 5.712, 6.161], [1.395, 0.799, 9.67], [6.946, 0.243, 7.098], [0.952, 0.337, 13.335], [9.767, 8.786, 22.399], [2.763, 2.288, 20.83], [8.012, 4.692, 22.826], [8.015, 0.878, 21.311], [9.761, 2.291, 20.828], [4.514, 0.878, 21.314], [8.22, 6.855, 17.409], [7.697, 6.032, 19.182], [2.763, 7.536, 20.814], [1.015, 9.93, 22.831], [8.162, 3.021, 18.272], [8.018, 9.935, 22.832], [9.765, 5.009, 21.011], [6.266, 8.787, 22.403], [6.264, 10.263, 21.022], [1.016, 6.124, 21.294], [1.296, 7.074, 15.332], [7.377, 5.034, 16.949], [4.512, 9.934, 22.837], [5.291, 3.547, 17.468], [9.77, 7.537, 20.811], [2.765, 3.542, 22.412], [6.264, 3.545, 22.407], [8.013, 2.249, 22.783], [1.531, 2.268, 15.809], [9.763, 3.543, 22.41], [9.766, 10.263, 21.015], [0.834, 1.113, 19.257], [7.678, 9.707, 16.085], [6.475, 4.43, 18.801], [4.516, 2.247, 22.787], [6.511, 2.481, 15.118], [6.09, 9.949, 18.818], [1.015, 0.877, 21.31], [0.479, 5.396, 16.156], [2.131, 4.205, 15.709], [1.015, 7.488, 22.77], [9.467, 1.419, 18.367], [1.015, 4.686, 22.827], [2.97, 7.678, 18.55], [7.068, 4.995, 14.376], [7.646, 7.414, 15.346], [6.265, 5.01, 21.006], [8.018, 7.494, 22.765], [6.26, 2.289, 20.827], [2.767, 5.007, 21.013], [3.575, 4.554, 17.381], [8.015, 6.127, 21.292], [9.5, 5.652, 14.694], [4.516, 4.691, 22.828], [8.021, 0.417, 19.191], [2.764, 8.785, 22.402], [2.166, 5.948, 17.828], [5.245, 0.918, 15.161], [1.01, 2.244, 22.784], [4.548, 8.758, 18.863], [4.367, 1.366, 13.351], [10.139, 3.387, 16.242], [6.267, 7.54, 20.813], [7.195, 8.593, 17.748], [4.682, 0.972, 19.231], [8.562, 1.082, 16.507], [4.203, 5.813, 15.7], [9.497, 8.758, 16.541], [4.518, 7.493, 22.765], [6.464, 10.0, 14.572], [8.076, 3.228, 16.258], [2.765, 10.261, 21.018], [0.686, 0.693, 16.841], [4.636, 5.585, 18.957], [4.515, 6.126, 21.292], [0.885, 9.13, 16.388], [8.757, 3.7, 12.604], [6.07, 3.371, 12.345], [5.282, 4.135, 14.015], [3.232, 7.315, 14.724], [0.252, 4.289, 12.52], [3.343, 1.244, 15.968], [0.998, 1.844, 13.983], [6.019, 0.228, 16.968], [2.748, 0.878, 18.326], [1.142, 9.743, 14.507], [1.495, 8.896, 18.328], [2.443, 2.86, 17.847]]}, "structure_after_r2SCAN": {"cell_angstrom": [10.5, 10.5, 28.0], "elements": "O O Si O Si O Si O O O O Si O Si O O Si O O O O O O Si O O O O Si O O O Si Si Si O O Si O O Si O Si O O Si Si O O Si O Si Si O Si Si O O O O O O O O O O O Si O O Si Si Hf O O Hf O Hf Hf O O O O O O Hf O Hf O O O O O Hf Hf O Hf Hf O O Hf Hf O O Hf Hf Hf O O Hf O Hf O O O O O O Hf Hf O O O Hf O Hf O O O O O O O O O O O O Hf O O O Hf Hf O O Po Po Po O O O Po O O O", "tags": "111000110001001010101111110011110111101001001100010100001011100110110101222222112212222211212222122111211211212111222212121211211121111121121121111111111111", "positions_angstrom": [[7.361, 3.145, 10.28], [3.293, 4.902, 10.266], [0.535, 6.716, 11.103], [10.055, 2.446, 8.959], [4.059, 4.326, 6.009], [10.076, 6.903, 7.801], [4.417, 5.793, 11.003], [7.545, 1.257, 12.18], [9.13, 8.247, 5.923], [6.52, 6.773, 7.764], [8.006, 0.011, 5.855], [4.29, 8.734, 10.536], [5.602, 4.932, 5.944], [1.937, 6.441, 5.702], [1.229, 7.324, 9.762], [5.473, 0.71, 6.592], [7.762, 6.235, 14.089], [7.048, 4.171, 7.996], [7.648, 6.736, 12.539], [9.766, 10.467, 7.708], [8.969, 0.371, 10.155], [5.694, 8.379, 9.902], [3.397, 9.504, 9.414], [2.94, 0.554, 9.325], [4.89, 3.182, 9.169], [9.91, 7.786, 11.582], [3.003, 5.303, 5.163], [2.064, 6.485, 7.327], [8.56, 0.111, 11.682], [4.374, 9.647, 11.872], [2.009, 3.229, 9.014], [9.207, 6.207, 17.347], [3.913, 1.186, 6.436], [8.3, 7.76, 11.427], [6.284, 3.982, 9.422], [2.76, 8.408, 16.399], [1.416, 6.213, 12.368], [9.46, 9.825, 6.218], [5.814, 5.376, 10.216], [7.665, 1.368, 8.049], [1.809, 9.397, 5.959], [7.994, 7.517, 9.839], [6.841, 5.403, 6.941], [6.835, 9.361, 7.968], [7.769, 9.223, 11.849], [0.928, 2.335, 9.764], [6.793, 7.977, 8.823], [0.389, 10.054, 5.434], [3.007, 0.001, 5.726], [3.57, 0.561, 12.055], [3.948, 2.685, 5.717], [3.442, 3.925, 8.98], [1.074, 7.456, 8.162], [0.328, 6.162, 5.396], [9.141, 1.09, 8.724], [9.542, 6.713, 6.274], [2.006, 0.148, 12.183], [3.537, 4.511, 7.49], [3.698, 1.292, 10.595], [4.537, 5.618, 12.618], [10.176, 5.306, 10.8], [3.166, 1.264, 7.881], [1.465, 8.93, 7.522], [0.791, 2.735, 11.319], [3.772, 7.27, 10.916], [2.218, 7.992, 5.197], [9.869, 0.064, 12.605], [7.409, 2.826, 11.856], [8.254, 5.712, 6.161], [1.37, 0.777, 9.621], [6.946, 0.243, 7.098], [0.814, 0.322, 13.238], [9.05, 8.437, 22.318], [2.046, 1.939, 20.749], [7.295, 4.343, 22.744], [7.298, 0.529, 21.229], [9.044, 1.942, 20.746], [3.797, 0.529, 21.232], [7.327, 6.527, 17.351], [6.984, 5.674, 19.121], [2.046, 7.187, 20.732], [0.298, 9.581, 22.75], [7.563, 2.903, 18.261], [7.301, 9.586, 22.75], [9.048, 4.66, 20.93], [5.548, 8.438, 22.322], [5.546, 9.914, 20.94], [0.299, 5.775, 21.212], [0.847, 7.135, 15.273], [6.473, 4.73, 16.868], [3.794, 9.585, 22.755], [4.452, 3.212, 17.537], [9.053, 7.188, 20.73], [2.048, 3.193, 22.33], [5.547, 3.196, 22.326], [7.295, 1.9, 22.701], [0.932, 2.33, 15.732], [9.046, 3.194, 22.328], [9.049, 9.914, 20.934], [0.117, 0.87, 19.2], [7.13, 9.577, 15.971], [5.742, 4.059, 18.778], [3.799, 1.898, 22.706], [5.955, 2.414, 15.136], [5.438, 9.689, 18.732], [0.298, 0.528, 21.228], [-0.037, 5.466, 16.068], [1.576, 4.245, 15.561], [0.298, 7.139, 22.688], [8.777, 1.264, 18.408], [0.298, 4.337, 22.746], [2.297, 7.609, 18.528], [6.904, 4.812, 14.308], [7.181, 7.222, 15.253], [5.548, 4.661, 20.924], [7.3, 7.145, 22.683], [5.543, 1.94, 20.745], [2.049, 4.658, 20.932], [2.964, 4.516, 17.295], [7.298, 5.778, 21.21], [9.272, 5.733, 14.42], [3.799, 4.342, 22.746], [7.337, 0.192, 19.122], [2.047, 8.436, 22.32], [1.482, 5.928, 17.716], [4.66, 0.877, 15.252], [0.293, 1.894, 22.703], [4.041, 8.343, 18.796], [4.005, 1.388, 13.362], [9.567, 3.444, 16.034], [5.55, 7.191, 20.731], [6.695, 8.414, 17.613], [3.978, 0.57, 19.167], [7.969, 1.046, 16.494], [3.71, 5.758, 15.693], [9.059, 9.043, 15.976], [3.801, 7.144, 22.683], [5.831, 9.93, 14.554], [7.559, 3.082, 16.208], [2.047, 9.912, 20.936], [0.164, 0.733, 16.742], [3.949, 5.348, 18.926], [3.798, 5.777, 21.211], [0.432, 9.219, 16.198], [8.643, 3.581, 12.565], [5.908, 3.246, 12.317], [5.052, 4.087, 13.89], [2.798, 7.301, 14.74], [0.081, 4.243, 12.466], [2.767, 1.316, 16.034], [0.75, 1.838, 13.86], [5.466, 0.096, 16.958], [2.039, 1.024, 18.315], [1.156, 9.772, 14.419], [0.96, 8.946, 18.162], [1.62, 2.984, 17.817]]}, "run_times": ["melt and quench of 2 cells with the learned potential PET-MAD, 64 runs (156 atoms): 1,996 to 5,693 s each on 4 vCPUs (AMD EPYC, Intel Xeon).", "r²SCAN relaxation, 128 runs (156 atoms): 351 to 2,498 s each on 16 vCPUs (AMD EPYC, Intel Xeon).", "HSE06 single point, 4 runs (156 atoms): 860 to 1,402 s each on 16 vCPUs (AMD EPYC, Intel Xeon)."]}